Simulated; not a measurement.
{"formula": "ScIrSi", "space_group": "Pnma", "property": "Seebeck coefficient against doping and temperature", "of": {"carriers": "electrons"}, "method": {"name": "Boltzmann equation at a constant relaxation time, on r²SCAN's bands with spin–orbit coupling", "program": "The DFT code and BoltzTraP2 26.3.1", "known_error": "In our tests on six undoped semimetals at 300 K, it had the wrong sign in four, and missed the measured coefficients by 9 to 177 μV/K. In later tests with the DFT code on ScAs and WSi₂, whose bands overlap by over 1 eV, it had the right signs, and missed their small coefficients by up to 7 μV/K. Our only test on a doped crystal whose bands overlap by over 0.1 eV in r²SCAN was Cu₃SbSe₄, which is really a semiconductor, and there it missed measured coefficients by up to 340 μV/K."}, "notes": ["BoltzTraP2 interpolated the bands from 710 k-points that symmetry leaves distinct, and misses further points near the edges by about 2 meV.", "Each mass is that of one parabolic band with as many electrons and the same conductivity or Seebeck coefficient. Those are of the electrons alone, and count the undoped crystal's own among them.", "The values without an axis are for grains of all orientations side by side.", "While one sign of carrier conducts, the coefficient depends on how the relaxation time changes with energy, and not on its length. The second set of values has scattering in proportion to the density of states, which in doped crystals missed measurements by more, nearly always falling short, and sometimes had the wrong sign. Among undoped semimetals it had the measured sign in CoSi, NbP, NbAs, TaAs and ScAs, but on r²SCAN's bands not in Fe₂VAl.", "Doping only moves the Fermi level in the static crystal's bands, which is crude at 10²¹ per cm³. Phonon drag and polarons are left out, and whether the crystal can be so doped or so heated isn't calculated."], "caution": "Some of these results are doubtful; see the notes after them.", "structure": {"cell": {"a": 6.473, "b": 4.058, "c": 7.268}, "sites": [["Sc", "4c", 0.0096, 0.25, 0.1866], ["Ir", "4c", 0.1601, 0.25, 0.5602], ["Si", "4c", 0.2904, 0.25, 0.8797]], "relaxed_in": "r²SCAN", "starting_structure": "a calculated one from the Materials Project"}, "values": {"net_doping_per_cm3": [1e+18, 1e+19, 1e+20, 1e+21], "seebeck_coefficient_microvolt_per_K": {"300 K": [-7, -7, -7, -9], "600 K": [-10, -10, -10, -16], "900 K": [-11, -12, -12, -20]}, "seebeck_coefficient_with_scattering_by_density_of_states_microvolt_per_K": {"300 K": [1, 1, 0, -6], "600 K": [-3, -3, -4, -12], "900 K": [-8, -8, -8, -13]}, "seebeck_coefficient_by_axis_microvolt_per_K": {"a": {"300 K": [-42, -42, -42, -37], "600 K": [-73, -73, -72, -63], "900 K": [-88, -88, -88, -80]}, "b": {"300 K": [-16, -16, -16, -18], "600 K": [-25, -25, -26, -30], "900 K": [-24, -24, -25, -33]}, "c": {"300 K": [19, 19, 19, 23], "600 K": [36, 36, 36, 39], "900 K": [41, 41, 42, 42]}}, "conductivity_over_relaxation_time_1e18_per_ohm_m_s": {"300 K": [64, 64, 64, 69], "600 K": [66, 66, 66, 70], "900 K": [69, 69, 69, 72]}, "conductivity_over_relaxation_time_by_axis_1e18_per_ohm_m_s": {"a": {"300 K": [38, 38, 39, 53], "600 K": [40, 40, 41, 54], "900 K": [43, 43, 45, 56]}, "b": {"300 K": [73, 73, 74, 85], "600 K": [76, 76, 77, 86], "900 K": [81, 81, 82, 90]}, "c": {"300 K": [81, 81, 79, 68], "600 K": [81, 81, 80, 69], "900 K": [82, 82, 81, 72]}}, "undoped_seebeck_coefficient_microvolt_per_K": {"300 K": -7, "600 K": -10, "900 K": -11}, "undoped_seebeck_coefficient_with_scattering_by_density_of_states_microvolt_per_K": {"300 K": 1, "600 K": -3, "900 K": -8}, "undoped_seebeck_coefficient_by_axis_microvolt_per_K": {"a": {"300 K": -42, "600 K": -73, "900 K": -88}, "b": {"300 K": -16, "600 K": -25, "900 K": -24}, "c": {"300 K": 19, "600 K": 36, "900 K": 41}}, "undoped_conductivity_over_relaxation_time_1e18_per_ohm_m_s": {"300 K": 64, "600 K": 66, "900 K": 69}, "undoped_conductivity_over_relaxation_time_by_axis_1e18_per_ohm_m_s": {"a": {"300 K": 38, "600 K": 40, "900 K": 43}, "b": {"300 K": 73, "600 K": 76, "900 K": 81}, "c": {"300 K": 81, "600 K": 81, "900 K": 82}}, "undoped_carriers_of_each_sign_per_cm3": {"300 K": 1e+21, "600 K": 1.1e+21, "900 K": 1.3e+21}, "fermi_level_above_the_conduction_band_bottom_eV": {"300 K": [0.21, 0.21, 0.22, 0.27], "600 K": [0.21, 0.21, 0.22, 0.27], "900 K": [0.21, 0.21, 0.21, 0.27]}, "conductivity_mass_in_electron_masses": {"300 K": [0.95, 0.95, 0.96, 1.0], "600 K": [1.0, 1.0, 1.0, 1.1], "900 K": [1.1, 1.1, 1.1, 1.1]}, "seebeck_mass_in_electron_masses": {"300 K": [1.8, 1.8, 1.8, 1.8], "600 K": [1.8, 1.8, 1.8, 1.8], "900 K": [1.8, 1.8, 1.7, 1.7]}, "highest_power_factor_over_relaxation_time_1e10_W_per_m_K2_s": {"300 K": 0.6, "600 K": 1.8, "900 K": 3.0}, "doping_at_that_power_factor_per_cm3": {"300 K": 1e+21, "600 K": 1e+21, "900 K": 1e+21}, "seebeck_coefficient_at_that_power_factor_microvolt_per_K": {"300 K": -9, "600 K": -16, "900 K": -20}, "overlap_of_these_bands_eV": 0.44}, "ground_state": {"method": "r²SCAN", "program": "dft", "energy_above_hull_meV_per_atom": 0, "magnetic_order": "none"}, "notes_on_the_results": {"notes": ["The undoped crystal's own electrons and holes change the coefficient by 10 μV/K or more up to 10²¹ per cm³ at 300 K, up to 10²¹ at 600 K and up to 10²¹ at 900 K, and the second set's often at heavier doping and lower temperature too. Those values hang on the overlap, and on giving electrons and holes the same relaxation time. HSE06 gives these bands no gap.", "The bands have an overlap of 0.44 eV, against an overlap of 0.49 eV without spin–orbit coupling. A narrow gap or an overlap can change much with the method, and these results with it.", "Within 0.3 eV of their bottom, the conduction bands have minima at a point near k = (0, 0.44, 0) (2 valleys). Here k is in the reciprocal axes of the conventional cell. Valleys with a barrier of under 15 meV between them count as one.", "If the real crystal has a gap, even HSE06 may leave it too narrow or closed, since the structure was relaxed without one, which can move the bonds that set it.", "The undoped values hang on the overlap, and the coefficient above all on the assumption that electrons and holes have the same relaxation time. At 300 K the two sets disagree even in its sign, so the bands alone don't settle it.", "The highest power factor is sought among the dopings of 10¹⁷ to 10²¹ per cm³ that give the coefficient the carriers' own sign, and leave the Fermi level within 0.5 eV of the overlap. At 300, 600 and 900 K it is still rising at one of those limits. At 300, 600 and 900 K its coefficient is under 100 μV/K in size, so the carriers' own conduction of heat would leave a poor thermoelectric."]}, "run_times": {"this_property": ["r²SCAN+SOC single point with band energies, 5 runs (12 atoms, 280 k-points): from 33 s (bands at 52 k-points) to 69 s (bands at 261 k-points) on 16 vCPUs (AMD EPYC), summing to 4.0 min.", "BoltzTraP2, band interpolation and Boltzmann transport (12 atoms, 12 bands, 710 irreducible k-points): 22 s on 4 vCPUs (Intel Xeon).", "BoltzTraP2, band interpolation and search for valleys (12 atoms, 12 bands, 710 irreducible k-points): 16 s on 4 vCPUs (Intel Xeon).", "Together these used 67 vCPU-minutes."]}}